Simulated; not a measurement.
{"formula": "(NH4)2V3O8", "space_group": "P4bm", "property": "effective masses", "method": {"name": "r²SCAN+U+rVV10 without spin–orbit coupling or phonons, as the bare bands' conductivity masses, averaged over each edge's carriers at 300 K", "program": "The DFT code and BoltzTraP2 26.3.1"}, "notes": ["A carrier's mass is the harmonic mean over directions.", "The distance to the next band is the least at one k-point, among the states within 0.1 eV of the edge.", "A density-of-states mass is that of one band with both spins which would hold as many carriers.", "The moments are held in their order, which a real crystal may have lost at 300 K. Another order, even of nearly the same energy, can halve or double a heavy mass.", "Values are capped at 50 mₑ. A heavier mass is only rough, and the interpolation's noise can make it far too light.", "These masses can depend strongly on the U, and with the same U two codes differed by a quarter in one of our tests. Real carriers in such a crystal may hop as small polarons, which are left out.", "The remaining notes are on the crystal's structure and ground state.", "r²SCAN+U+rVV10 can choose the wrong magnetic order, or give one to a crystal that really has none.", "A U can give moments to a compound with one d electron that really has none, as it does the metal SrVO₃, and VO₂, whose ions really pair."], "caution": "Some of these results are doubtful; see the notes after them.", "values": {"electron_mass_mₑ": 9.8, "electron_masses_by_direction_mₑ": {"in the ab plane": 7.4, "along c": 27}, "electron_density_of_states_mass_mₑ": 8.0, "effective_density_of_conduction_states_at_300_K_per_cm3": 5.6e+20, "conduction_bottom_at": "Γ", "distance_to_the_next_conduction_band_of_its_spin_eV": 0.0, "distance_to_the_conduction_bottom_of_the_other_spin_eV": 0.04, "hole_mass_mₑ": 8.7, "hole_masses_by_direction_mₑ": {"in the ab plane": 5.8, "along c": "over 50"}, "hole_density_of_states_mass_mₑ": 7.1, "effective_density_of_valence_states_at_300_K_per_cm3": 4.7e+20, "valence_top_at": "Γ", "distance_to_the_next_valence_band_of_its_spin_eV": 0.0, "distance_to_the_valence_top_of_the_other_spin_eV": 2.12}, "structure": {"cell": {"a": 8.867, "c": 5.445}, "sites": [["N", "4c", 0.1734, 0.6734, 0], ["H", "4c", 0.107, 0.607, 0.1087], ["H", "4c", 0.2436, 0.7436, 0.1008], ["H", "8d", 0.1065, 0.7394, 0.8905], ["V", "2a", 0, 0, 0.5357], ["V", "4c", 0.3674, 0.8674, 0.5387], ["O", "2a", 0, 0, 0.2427], ["O", "2b", 0.5, 0, 0.6577], ["O", "4c", 0.3724, 0.8724, 0.2378], ["O", "8d", 0.0818, 0.1934, 0.6467]], "relaxed_in": "r²SCAN+U+rVV10 (U = 1 eV on V)", "starting_structure": "a measured one from the Crystallography Open Database"}, "ground_state": {"method": "r²SCAN+U+rVV10", "program": "dft", "energy_above_hull_meV_per_atom": 35, "magnetic_order": "ferromagnetic", "kind_of_order_is_decided_in_this_method": false}, "notes_on_the_results": {"notes": ["Holes, whose edge lies at Γ: 5.81 mₑ in the ab plane and over 480 along c, with a harmonic mean of 8.66. Their density-of-states mass, that of one band with both spins which would hold as many carriers as all their valleys do, is 7.10 mₑ. At the edge's own wavevector, the next band of its spin lies 0.31 eV lower. Among the states within 0.1 eV of the edge, that vertical distance falls to zero. The other spin's edge lies about 2.12 eV lower.", "The gap of these bands, 1.65 eV, is well under HSE06's, 2.94, but HSE06 can overstate the gaps of such compounds, so either may be the nearer.", "A check of the slopes at some points suggests that the interpolation makes the holes about 12% too heavy.", "The remaining notes are on the crystal's structure and ground state.", "The magnetic order is undecided, since the lowest states are too close to rank with confidence."], "on_the_method": {"known_error": "We have no test on magnets or on bands as narrow as its electrons' and holes', whose masses depend strongly on the functional and the U, and whose real carriers often hop as small polarons."}}, "run_times": {"this_property": ["r²SCAN+U+rVV10 single point with band energies, 7 runs (42 atoms, 128 k-points, spin-polarised): from 35 s (bands at 2 k-points) to 3.3 min (bands at 320 k-points) on 16 vCPUs (AMD EPYC), summing to 12 min.", "BoltzTraP2, band interpolation and Boltzmann transport (42 atoms, 13 bands, 293 irreducible k-points): 10 s on 4 vCPUs (Intel Xeon).", "Together these used 3.2 vCPU-hours."]}}